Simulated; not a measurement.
{"series": "The resistivity of foreign atoms on the W site of Al5W", "what_changes": "the foreign element", "about": "These values are gathered from the members' own records, and the series may have further members that aren't given here. A pair of members is compared in the methods that have both. The methods disagree on it if two put it in opposite orders, each by more than any stated margin, and it's otherwise too close to tell if one is within that margin. Signs are counted likewise. A percentage is null where the mean size is within the margin. Agreement between methods doesn't show that they're right.", "quantities": [{"quantity": "the added resistivity in the dilute limit, in µΩ·cm per at.%, as a mean over directions", "methods_and_checks": ["The cold residual resistivity of a lone relaxed defect, by plane-wave PAW DFT, with no spin–orbit coupling. This method passed its lab check on elemental metals. The main method differed from the measured residual resistivities of 67 solutes and vacancies, in 12 elemental metals, by 30% on average, where our limit for passing is 35%. The 6 vacancies were off by a factor of 1.6 on average (5 too high), and the 12 solutes in cobalt by a factor of 1.6 on average (11 too low). The worst was a magnetic solute, too low by a factor of 4.9 in r²SCAN, but within a quarter in three other functionals. The main method differed from 6 less certain values, among them Ru's only two, by a factor of 2.3 on average. We found no measurement for Rh, Ir or a compound."], "members": [{"member": "C begun on the W site, with a host atom displaced", "note": "Defects add very much in this crystal, as they do in semimetals. The value is only the slope at vanishing concentration, with the pure, cold crystal's Fermi level. A whole at.% would shift and blur the bands, and may add far less, as it may at room temperature. A host atom has moved 2.68 Å from its site, so the name says only how the defect began, and the method is less reliable for it.", "r²SCAN": 88.4, "PBEsol": 91.2, "RPBE": 92.8, "LAK": 86.9}, {"member": "N beside a vacancy on the W site", "note": "Defects add very much in this crystal, as they do in semimetals. The value is only the slope at vanishing concentration, with the pure, cold crystal's Fermi level. A whole at.% would shift and blur the bands, and may add far less, as it may at room temperature.", "r²SCAN": 109.0, "PBEsol": 111.0, "RPBE": 114.0, "LAK": 109.0}, {"member": "O bound to a vacancy on the W site", "note": "Defects add very much in this crystal, as they do in semimetals. The value is only the slope at vanishing concentration, with the pure, cold crystal's Fermi level. A whole at.% would shift and blur the bands, and may add far less, as it may at room temperature.", "r²SCAN": 118.0, "PBEsol": 119.0, "RPBE": 122.0, "LAK": 116.0}, {"member": "Cl bound to a vacancy on the W site", "note": "Defects add very much in this crystal, as they do in semimetals. The value is only the slope at vanishing concentration, with the pure, cold crystal's Fermi level. A whole at.% would shift and blur the bands, and may add far less, as it may at room temperature.", "r²SCAN": 95.9, "PBEsol": 97.0, "RPBE": 100.0, "LAK": 97.2}], "agreement": {"margin": 0.1, "all methods": {"on_each_member's_sign": {"agree": 4, "disagree": 0}, "on_each_pair's_order": {"agree": 6, "disagree": 0}}, "PBEsol against r²SCAN": {"on_each_member's_sign": {"agree": 4, "disagree": 0}, "on_each_pair's_order": {"agree": 6, "disagree": 0}, "mean_difference": 1.72, "mean_absolute_difference_as_percent_of_the_mean_size": 1.7, "mean_absolute_difference_in_changes_between_members_as_percent_of_their_mean_size": 6.2}, "RPBE against r²SCAN": {"on_each_member's_sign": {"agree": 4, "disagree": 0}, "on_each_pair's_order": {"agree": 6, "disagree": 0}, "mean_difference": 4.37, "mean_absolute_difference_as_percent_of_the_mean_size": 4.3, "mean_absolute_difference_in_changes_between_members_as_percent_of_their_mean_size": 3.2}, "LAK against r²SCAN": {"on_each_member's_sign": {"agree": 4, "disagree": 0}, "on_each_pair's_order": {"agree": 6, "disagree": 0}, "mean_difference": -0.55, "mean_absolute_difference_as_percent_of_the_mean_size": 1.2, "mean_absolute_difference_in_changes_between_members_as_percent_of_their_mean_size": 11.2}}}]}